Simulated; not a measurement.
{"formula": "Th3Sb4", "space_group": "I-43d", "property": "dielectric response", "method": {"name": "r²SCAN perturbation theory for the field, and r²SCAN+rVV10 finite displacements for the vibrations, at 0 K", "program": "dft", "known_error": "In our tests against measurements, in r²SCAN, electronic permittivities of main-group and closed-shell compounds were typically 4% too high (65 crystals), and static ones from 20 to 40 were 16% off (20, mostly measured at room temperature)."}, "notes": ["The indices and the reflectance, at normal incidence, hold well below the gap and above the vibrations, and the polarisability is by Clausius and Mossotti's relation.", "Tensors have x along a and y in the plane of a and b, and a Born tensor is that of the atom at its site's listed position, with a row for each direction of the field.", "The listed frequencies are harmonic, at Γ and transverse, with each degenerate set given once. Stability away from Γ wasn't calculated.", "The static permittivity is for a cell that keeps its shape, so it leaves out any part from a piezoelectric strain.", "The remaining notes are on the crystal's structure and ground state.", "The ground state's two gaps alone don't show whether spin–orbit coupling has inverted the bands.", "With spin–orbit coupling a gap in r²SCAN+rVV10 is usually too narrow, unless the bands are inverted, so it needn't be nearer the real one than the gap without."], "caution": "Some of these results are doubtful; see the notes after them.", "structure": {"cell": {"a": 9.423}, "sites": [["Th", "12a", 0.375, 0, 0.25], ["Sb", "16c", 0.0794, 0.0794, 0.0794]], "relaxed_in": "r²SCAN+rVV10", "starting_structure": "a measured one from the Crystallography Open Database"}, "values": {"static_permittivity": 36.0, "electronic_permittivity": 26.5, "ionic_permittivity": 9.59, "refractive_index": 5.14, "principal_refractive_indices": [5.143, 5.143, 5.143], "birefringence": 0.0, "reflectance_below_the_gap": 0.455, "electronic_polarisability_Å3_per_formula_unit": 44.7, "static_permittivity_tensor": [[36.0, 0, 0], [0, 36.0, 0], [0, 0, 36.0]], "electronic_permittivity_tensor": [[26.5, 0, 0], [0, 26.5, 0], [0, 0, 26.5]], "born_charges_e": [{"site": "Th", "mean": 4.84, "tensor": [[5.06, 0, 0], [0, 4.72, -0.35], [0, 0.35, 4.72]]}, {"site": "Sb", "mean": -3.63, "tensor": [[-3.63, -0.51, -0.07], [-0.07, -3.63, -0.51], [-0.51, -0.07, -3.63]]}], "infrared_active_frequencies_cm-1": [74, 96, 116, 129, 137], "permittivity_that_each_adds": [0.0, 0.14, 0.54, 0.03, 8.89], "other_optical_frequencies_cm-1": [71, 73, 74, 81, 113, 115, 133, 136, 142, 147, 149], "highest_polar_longitudinal_frequency_cm-1": 159}, "ground_state": {"method": "r²SCAN+rVV10", "program": "dft", "energy_above_hull_meV_per_atom": 0, "magnetic_order": "none"}, "notes_on_the_results": {"notes": ["The least direct gap is only 0.47 eV in r²SCAN+rVV10, whose gaps are usually too narrow, so the electronic permittivity and the figures that grow with it may be too large. In our tests r²SCAN's ε∞ was 7% above measurement in GaAs, but 29% in Cu₂O, whose band edge has d states.", "Of the 9.59 that the ions add to the mean permittivity, 8.89 comes from the vibration at 137 cm⁻¹ (kinetic energy 60% Sb and 40% Th). The lowest vibration that adds 0.1 or more is at 96 cm⁻¹ (66% Th and 34% Sb), and adds 0.14. The polar vibrations' mean frequency, weighted by what each adds and taken over inverse squares, is 134 cm⁻¹.", "The lowest optical vibration's kinetic energy is 61% Th and 39% Sb, and the highest one's 75% Sb and 25% Th.", "Spin–orbit coupling more than halves the gap in r²SCAN+rVV10, so these values, which leave it out, may be far off.", "With so narrow a gap the electronic permittivity can be far off.", "The remaining notes are on the crystal's structure and ground state.", "In r²SCAN+rVV10, a gap as narrow as this crystal's is often half the real one, or less."]}, "run_times": {"this_property": ["r²SCAN+rVV10 finite-difference Γ-point phonons with their ground state (14 atoms, 5×5×5 k-mesh): 1.7 min on 16 vCPUs (AMD EPYC).", "r²SCAN DFPT permittivity and Born charges with their ground state (14 atoms, 5×5×5 k-mesh, further k-points of its own for the field's response): 33 s on 16 vCPUs (AMD EPYC).", "Together these used 37 vCPU-minutes."]}}